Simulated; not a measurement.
{"formula": "Hf6Cu7Zn16", "space_group": "Fm-3m", "property": "orbital make-up of the electronic states", "method": {"name": "r²SCAN, with Löwdin's projections of the states", "program": "our DFT code", "known_error": "In our tests on 61 crystals, our DFT code and VASP agreed within 0.05 eV on a centre and 1 point on a share nine times in ten, but another choice of orbitals often changes a share by 10 to 60% of itself, and typically moves a centre by 0.1 eV, or by 0.3 for an early metal's d and 0.7 for a metal's p."}, "notes": ["Our DFT code projects the states on free atoms' orbitals, made orthogonal by Löwdin's method, and our own script averages over energy, so counts and shares are approximate.", "A shell's centre is the mean energy of the middle 80% of its filled states, over all its element's atoms, and its marks are the means around their 10% and 90% points. Its count includes its share of the bonds, so a formally empty shell has one too.", "In our tests against measurement (in arXiv:1505.05245 and arXiv:2007.11150), r²SCAN put the d states of Zn and Cd 1.6 to 3.2 eV too high.", "Energies are from the Fermi level, and states are counted down to −12 eV, or −17 for Hf 5d and Zn 3d. A shell may have gaps between its marks, so its centre is a mean and needn't be a level. Weight in a distant band can pull a mark far out, and the centre too.", "Densities of states are of both spins, and are converged to about 5%, except beside narrow peaks and in dips. Those at the Fermi level are averaged over about 0.1 eV, so beside a steep edge they take in its tail.", "The rest of the states lies in shells that aren't named, such as most elements' outer s, or in no orbital, as between the atoms. Most metals' empty p shells aren't projected on, so their neighbours' counts and shares take in part of that weight.", "These states are calculated without spin–orbit coupling, which would split Hf 5d."], "values": {"filled_shells": {"Hf 5d": {"electrons_per_atom": 3.6, "centre_eV": -1.97, "lower_mark_eV": -5.9, "upper_mark_eV": -0.2}, "Cu 3d": {"electrons_per_atom": 9.8, "centre_eV": -3.43, "lower_mark_eV": -4.5, "upper_mark_eV": -2.6}, "Zn 3d": {"electrons_per_atom": 9.9, "centre_eV": -7.54, "lower_mark_eV": -8.1, "upper_mark_eV": -7.0}}, "states_at_the_fermi_level_per_eV_per_atom": 0.46, "mean_states_per_eV_per_atom_in_ranges_from_the_fermi_level": {"−1.5 to 0 eV": 0.5, "−0.3 to 0 eV": 0.52, "0 to 0.3 eV": 0.52, "0 to 1.5 eV": 0.37}, "shares_at_the_fermi_level_percent": {"Hf 5d": 60, "Cu 3d": 4, "Zn 3d": 2, "the rest": 34}, "states_at_the_fermi_level_per_eV_per_atom_of_its_element": {"Hf 5d": 1.32, "Cu 3d": 0.078, "Zn 3d": 0.017}}, "structure": {"cell": {"a": 11.923}, "sites": [["Hf", "24e", 0.3059, 0, 0], ["Cu", "4a", 0, 0, 0], ["Cu", "24d", 0, 0.25, 0.25], ["Zn", "32f", 0.1198, 0.1198, 0.1198], ["Zn", "32f", 0.3327, 0.3327, 0.3327]], "relaxed_in": "r²SCAN", "starting_structure": "a calculated one from the Materials Project"}, "ground_state": {"method": "r²SCAN", "program": "our DFT code", "energy_above_hull_meV_per_atom": 0, "magnetic_order": "none"}, "notes_on_the_results": {"notes": ["Within 1.5 eV of the Fermi level the density of states, per eV and atom and averaged over about 0.1 eV, is highest (0.66) at −1.25 eV. Within 1.5 eV of the Fermi level it is lowest (0.14) at +0.45 eV."]}, "run_times": {"this_property": ["Our DFT code, r²SCAN single point with density of states (29 atoms, 5×5×5 k-mesh, 10×10×10 k-mesh for the density of states): 54 s on 16 vCPUs (AMD EPYC)."]}}